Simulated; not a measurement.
{"guest": "N", "face": "Ru(10-10)", "about": "N in place of Ru, from the face inwards. That bears on whether it gathers at the face of a growing film of Ru, or is buried in it.", "method": "Plane-wave PAW DFT in VASP 6.6.1, with its usual datasets at 450 eV. rev-vdW-DF2 made the structures, from the proposals of the learned potential PET-MAD. RPBE, BEEF-vdW and r²SCAN+rVV10 are single points on those, with all lengths scaled to each one's own lattice. The face is an ideal one, in a small cell with no other defect, and energies are electronic unless they say otherwise. The slab is Ru60, 10.0 Å thick with its lowest 18 atoms held, in a cell of 0.69 nm² by 23.7 Å. Its k-mesh is 3×3 for structures and 4×4 shifted for energies, which are extrapolated from a Gaussian smearing of 0.2 eV, and have a dipole correction. The slab's runs have no spin, and each state was tested for a magnet from one start in rev-vdW-DF2. Against rev-vdW-DF2's, lengths are +0.9% in RPBE, +0.8% in BEEF-vdW, -0.3% in r²SCAN+rVV10. The guest is counted from NH3 less 3/2 H2, in the gas, and the atom that it replaces from solid Ru.", "search": "One Ru atom was replaced in each of 4 of its planes. At each site, PET-MAD relaxed 32 starts up to 1.5 Å off the site, and DFT the lowest one or two that stayed within 2.4 Å of it and left the other atoms on theirs. Any structure in which whole planes of the film had slid was set aside, even if lower, since these values are for the unfaulted film. The guest may be lower between the atoms, on top of the face, or where a neighbour has filled the site, none of which is sought here, and nor is any barrier.", "known_errors": ["Our check against measurements, mostly quoted ones, had only lone atoms in pure metals, with no halogen and only two on a lattice site. It added the interstitials' zero-point energies. For the deepest H's energy against the enthalpy of solution in the bulk, in 14 cases (H), rev-vdW-DF2 was off by a mean 0.11 eV (24% of their mean size), and by 21% in the changes between them, which met our mark. The first figure is 42% in RPBE, 52% in BEEF-vdW and 23% in r²SCAN+rVV10. For the face's state against the deepest, beside the enthalpy of segregation, in 15 cases (C, S, Si and H), rev-vdW-DF2 was off by a mean 0.29 eV (23% of their mean size), and by 56% in the changes between them, which missed our mark. The first figure is 25% in RPBE, 25% in BEEF-vdW and 30% in r²SCAN+rVV10. Those on a lattice site were off by 0.70 eV (50%) and 0.75 eV (79%), against measurements that we had marked beforehand as weak.", "In random samples, the differences between a case's states and tops moved by a mean 0.01 eV (1% of their mean size) and at most 0.10 eV, in 174 cases, with two more k-points each way in rev-vdW-DF2. Lone atoms' formation energies then moved by a mean 0.01 eV (1% of their mean size) and at most 0.14 eV, in 171 cases. The Bader charges' grid wasn't tested.", "Our DFT code, a second code with its own datasets, differed on the energies between states and tops by a mean 0.02 eV (1% of their mean size) and at most 0.14 eV, in 122 cases, and in r²SCAN+rVV10 by a mean 0.02 eV (1% of their mean size) and at most 0.15 eV, in 122 cases. It didn't repeat the formation energies.", "On lattice sites, a larger slab moved those differences in rev-vdW-DF2 by a mean 0.11 eV (13% of their mean size) and at most 0.53 eV, in 18 cases, and the formation energies by a mean 0.09 eV (5% of their mean size) and at most 0.59 eV, in 20 cases.", "Between the atoms, a larger slab moved those differences in rev-vdW-DF2 by a mean 0.08 eV (4% of their mean size) and at most 0.37 eV, in 9 cases, and the formation energies by a mean 0.05 eV (4% of their mean size) and at most 0.20 eV, in 9 cases.", "With three times the starts, on the same potential, 1 of 119 states and 1 of 15 tops were new or over 0.05 eV lower."], "sites": [{"site_under_the_outermost_atoms_Å": 0.0, "the_guest_lies": "beside or over the vacancy, rather than in it", "formation_energy_eV": {"rev-vdW-DF2": 1.51, "RPBE": 1.72, "BEEF-vdW": 1.54, "r²SCAN+rVV10": 1.66, "range": "0.21 eV, 13% of their mean size", "signs": "agree"}, "energy_over_that_at_4.6_Å_eV": {"rev-vdW-DF2": -2.54, "RPBE": -2.59, "BEEF-vdW": -2.58, "r²SCAN+rVV10": -2.61, "range": "0.07 eV, 3% of their mean size", "signs": "agree"}, "in_rev-vdW-DF2": {"move_off_the_site_Å": 2.15, "height_over_the_clean_face's_outermost_atoms_Å": 0.92, "nearest_neighbours_Å": {"Ru": [1.81, 1.85]}, "bader_charge_e": -0.7, "largest_move_of_a_film_atom_Å": 0.17, "it_and_its_neighbours_Å": "N 0.00 0.00 0.92; Ru 1.13 -1.09 0.02; Ru -0.38 1.06 -0.55"}}, {"site_under_the_outermost_atoms_Å": 0.7, "the_guest_lies": "beside or over the vacancy, rather than in it", "formation_energy_eV": {"rev-vdW-DF2": 1.74, "RPBE": 2.01, "BEEF-vdW": 1.82, "r²SCAN+rVV10": 1.87, "range": "0.27 eV, 15% of their mean size", "signs": "agree"}, "energy_over_that_at_4.6_Å_eV": {"rev-vdW-DF2": -2.3, "RPBE": -2.3, "BEEF-vdW": -2.3, "r²SCAN+rVV10": -2.4, "range": "0.10 eV, 4% of their mean size", "signs": "agree"}, "in_rev-vdW-DF2": {"move_off_the_site_Å": 1.7, "height_over_the_clean_face's_outermost_atoms_Å": 0.44, "nearest_neighbours_Å": {"Ru": [1.95, 1.95, 1.97]}, "bader_charge_e": -0.84, "largest_move_of_a_film_atom_Å": 0.27, "it_and_its_neighbours_Å": "N 0.00 0.00 0.44; Ru -0.02 -1.89 -0.03; Ru -0.02 1.89 -0.03; Ru 1.60 0.00 -0.72"}}, {"site_under_the_outermost_atoms_Å": 3.0, "the_guest_lies": "beside or over the vacancy, rather than in it", "formation_energy_eV": {"rev-vdW-DF2": 3.99, "RPBE": 4.22, "BEEF-vdW": 4.08, "r²SCAN+rVV10": 4.18, "range": "0.23 eV, 6% of their mean size", "signs": "agree"}, "energy_over_that_at_4.6_Å_eV": {"rev-vdW-DF2": -0.05, "RPBE": -0.09, "BEEF-vdW": -0.04, "r²SCAN+rVV10": -0.09, "range": "0.05 eV, of values near zero", "signs": "agree"}, "in_rev-vdW-DF2": {"move_off_the_site_Å": 1.77, "height_over_the_clean_face's_outermost_atoms_Å": -3.73, "nearest_neighbours_Å": {"Ru": [1.97, 1.98, 1.99, 2.0, 2.05]}, "bader_charge_e": -0.95, "largest_move_of_a_film_atom_Å": 0.13, "it_and_its_neighbours_Å": "N 0.00 0.00 -3.73; Ru 0.05 1.16 -2.14; Ru 0.04 -1.02 -5.43; Ru 1.51 -1.01 -2.92; Ru -1.36 1.17 -4.61; Ru 1.45 1.16 -4.59"}}, {"site_under_the_outermost_atoms_Å": 4.6, "the_guest_lies": "beside or over the vacancy, rather than in it", "formation_energy_eV": {"rev-vdW-DF2": 4.04, "RPBE": 4.31, "BEEF-vdW": 4.12, "r²SCAN+rVV10": 4.27, "range": "0.27 eV, 6% of their mean size", "signs": "agree"}, "in_rev-vdW-DF2": {"move_off_the_site_Å": 1.03, "height_over_the_clean_face's_outermost_atoms_Å": -4.58, "nearest_neighbours_Å": {"Ru": [1.94, 1.94, 1.95]}, "bader_charge_e": -0.81, "largest_move_of_a_film_atom_Å": 0.06, "it_and_its_neighbours_Å": "N 0.00 0.00 -4.58; Ru 1.38 1.11 -5.37; Ru -1.38 1.11 -5.37; Ru 0.00 1.11 -2.97"}}], "doubts": ["Some of these results are doubtful; see the notes after them."], "notes_on_the_results": {"doubts": ["The state at 0.0 Å isn't the lowest that was found. A structure with the guest over 2.4 Å from the site lies 0.32 eV lower, in rev-vdW-DF2 on the structures' mesh, and such structures weren't sought for themselves.", "The state at 0.7 Å isn't the lowest that was found. A structure with the guest over 2.4 Å from the site lies 0.05 eV lower, in rev-vdW-DF2 on the structures' mesh, and such structures weren't sought for themselves."]}, "run_times": ["rev-vdW-DF2 single points on a crystal at several volumes in VASP (2 atoms): 370 s on 16 vCPUs (AMD EPYC).", "RPBE single points on a crystal at several volumes in VASP (2 atoms): 45 s on 16 vCPUs (AMD EPYC).", "BEEF-vdW single points on a crystal at several volumes in VASP (2 atoms): 384 s on 16 vCPUs (AMD EPYC).", "r²SCAN+rVV10 single points on a crystal at several volumes in VASP (2 atoms): 132 s on 16 vCPUs (AMD EPYC).", "a search with the learned potential PET-MAD, 5 runs (60 atoms): 32 to 79 s each on 16 vCPUs (AMD EPYC, Intel Xeon).", "rev-vdW-DF2 relaxation of a slab in VASP, with the learned potential PET-MAD choosing the steps, 10 runs (60 atoms): 871 to 1,773 s each on 16 vCPUs (AMD EPYC, Intel Xeon).", "rev-vdW-DF2 single point on a slab in VASP, with Bader's charges by critic2, 7 runs (60 atoms): 688 to 1,583 s each on 16 vCPUs (AMD EPYC, Intel Xeon).", "RPBE, BEEF-vdW and r²SCAN+rVV10 single points on a slab in VASP, 5 runs (60 atoms): 2,669 to 6,958 s each on 16 vCPUs (AMD EPYC, Intel Xeon).", "rev-vdW-DF2 test for spin in VASP, 5 runs (60 atoms): 1,815 to 3,370 s each on 16 vCPUs (AMD EPYC, Intel Xeon).", "rev-vdW-DF2 relaxation of a molecule, and its single points in four functionals, in VASP, 2 runs (2 to 4 atoms): 132 to 197 s each on 16 vCPUs (AMD EPYC, Intel Xeon)."]}